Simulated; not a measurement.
{"formula": "BaYbCo4O7", "space_group": "Cc", "property": "band gap", "method": {"name": "HSE06, without phonons or spin–orbit coupling", "program": "dft", "known_error": "In our tests on 44 magnetic insulators of 3d metals, HSE06 missed the measured gap, mostly an edge of absorption, by 0.7 eV on average, and was usually too wide."}, "notes": ["The least direct gap is taken within one spin.", "HSE06 can hold up moments and open a false gap in a compound that is really a metal, as many with one d electron or a mixed valence are.", "Spin–orbit coupling, which is left out, splits a partly filled f shell, and may change this gap markedly.", "Coordinates of k are in the reciprocal axes of the conventional cell.", "The remaining notes are on the crystal's structure and ground state.", "r²SCAN binds trivalent Yb too weakly, by about 0.6 eV for each Yb atom beyond its usual error, and divalent YbCl₂ by 0.4, in our tests against measurement. It also puts Yb's filled 4f levels too high, which narrows the gap of a compound of divalent Yb or closes it.", "r²SCAN+U can choose the wrong magnetic order, or give one to a crystal that really has none.", "With a U, an order of the d orbitals can distort a crystal far more than it really does."], "structure": {"cell": {"a": 6.271, "b": 10.84, "c": 10.271, "beta": 90.37}, "sites": [["Ba", "4a", 0, 0.1669, 0], ["Yb", "4a", 0.0065, 0.1668, 0.379], ["Co", "4a", 0.008, 0.4949, 0.4403], ["Co", "4a", 0.2605, 0.0922, 0.6856], ["Co", "4a", 0.2736, 0.4201, 0.1893], ["Co", "4a", 0.4896, 0.1708, 0.187], ["O", "4a", 0.0045, 0.4969, 0.2475], ["O", "4a", 0.0394, 0.0049, 0.7563], ["O", "4a", 0.2662, 0.2613, 0.2737], ["O", "4a", 0.273, 0.2601, 0.7331], ["O", "4a", 0.2819, 0.1034, 0.5067], ["O", "4a", 0.2852, 0.4445, 0.0005], ["O", "4a", 0.4342, 0.1701, 0.0005]], "relaxed_in": "r²SCAN+U (U = 2.3 eV on Co)", "starting_structure": "a measured one from the Crystallography Open Database"}, "values": {"band_gap_eV": 1.93, "gap_type": "indirect", "valence_top_at": "zone-boundary point k = (0.5, 0.5, −0.5)", "conduction_bottom_at": "zone-boundary point k = (0, 1, 0)", "least_direct_gap_eV": 2.0, "least_direct_gap_at": "zone-boundary point k = (0, 1, 0)", "band_gap_with_spin_orbit_eV": null, "sizes_of_the_largest_moments_within_atomic_spheres_μB": {"Co": 2.85, "Yb": 0.99, "O": 0.22}}, "ground_state": {"method": "r²SCAN+U", "program": "dft", "energy_above_hull_meV_per_atom": 0, "band_gap_eV": 0.53, "band_gap_with_spin_orbit_eV": 0.54, "magnetic_order": "ferrimagnetic"}, "notes_on_the_results": {"notes": ["Both edges belong to the minority spin.", "HSE06 with spin–orbit coupling isn't set up here for magnets. The change that the coupling makes in r²SCAN+U would leave a gap of 1.94 eV, but what it does to this partly filled shell there needn't hold in HSE06.", "The remaining notes are on the crystal's structure and ground state.", "The crystal's relaxation began in space group P31c with 26 atoms in the primitive cell, and didn't keep that symmetry.", "One structure of this formula that might lie lower, BaYbCo₄O₇ (from the Materials Project, space group Pna2_1, with 52 atoms in its primitive cell), went uncalculated, so the energy above the hull may be too low."]}, "run_times": {"this_property": ["HSE06 single point with band energies, with its SCF unconverged, 2 runs (26 atoms, 24 k-points, bands at 3 k-points, spin-polarised): 2.9 to 4.7 min each on 16 vCPUs (AMD EPYC).", "PBEsol+U single point, 2 runs (26 atoms, 12 k-points, spin-polarised): 1.9 to 2.1 min each on 4 vCPUs (AMD EPYC).", "PBEsol+U search for the lowest filling of the orbitals (26 atoms, 12 k-points, spin-polarised, light settings): 5.2 min on 4 vCPUs (AMD EPYC).", "HSE06 single point with band energies (26 atoms, 24 k-points, bands at 3 k-points, spin-polarised): 52 min on 16 vCPUs (AMD EPYC).", "Together these used 17 vCPU-hours."]}}